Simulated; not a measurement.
{"formula": "CaNi3Ga2", "space_group": "P6/mmm", "property": "relaxed structure and formation energy", "method": {"name": "r²SCAN", "program": "dft", "known_error": "On alloys and other crystals with few anions or none in our tests, it missed measured formation enthalpies by 0.05 eV per atom and volumes by 1.5% on average. Its competing phases and elements may have used any of our builds. Put on one zero, their energies agreed within 0.13 meV per atom in nine of ten, but about one magnetic run in fifty ended in another state."}, "notes": ["A learned potential took the relaxation's first steps, and DFT finished it. No distortion of lower symmetry was looked for, except any that an order of spins or orbitals brings, so the crystal may be unstable against one.", "The hull is built from a list of measured and predicted phases of these elements, in the same method. Most of those were relaxed by a learned potential and then loosely by DFT, which in a few left the potential's cell as it was.", "In our tests the cohesive energies of 22 transition metals missed by 0.4 eV per atom on average, and a compound carries its elements' errors in proportion.", "The states at the Fermi level are averaged over about 0.1 eV.", "The formation energy is relative to fcc Ca, ferromagnetic fcc Ni and α-Ga.", "Our list of phases has no other structure of this formula, so none was compared."], "values": {"formation_energy_eV_per_atom": -0.462, "energy_above_hull_meV_per_atom": 0, "cohesive_energy_eV_per_atom": 4.08, "band_gap_eV": 0.0, "states_at_fermi_level_per_eV_per_atom": 0.28, "unenhanced_sommerfeld_coefficient_mJ_per_K2_per_mol_of_atoms": 0.66, "density_g_per_cm3": 6.65, "volume_Å3_per_atom": 14.79, "magnetic_order": "none", "dimensions_of_bonding": 3, "is_polar": false, "nearest_neighbours_Å": {"Ni–Ga": 2.41, "Ca–Ga": 3.01}, "neighbours": {"Ca": "6 Ga at 3.01 Å, 12 Ni at 3.22 Å and 2 Ca at 3.76 Å", "Ni": "4 Ga at 2.41 Å, 4 Ni at 2.61 Å and 4 Ca at 3.22 Å [icosahedron]", "Ga": "6 Ni at 2.41 Å, 3 Ca at 3.01 Å and 3 Ga at 3.01 Å"}, "lowest_mixture_of_other_formulas": [{"formula": "Ca3Ni4Ga4", "space_group": "I-43m", "share_of_atoms": 0.611, "formation_energy_eV_per_atom": -0.508, "structure_is_from": "the Materials Project"}, {"formula": "Ni3Ga", "space_group": "Pm-3m", "share_of_atoms": 0.222, "formation_energy_eV_per_atom": -0.278, "structure_is_from": "the Materials Project"}, {"formula": "Ni2Ga", "space_group": "Pmma", "share_of_atoms": 0.167, "formation_energy_eV_per_atom": -0.333, "structure_is_by_analogy": true}], "energy_above_that_mixture_meV_per_atom": -34}, "structure": {"cell": {"a": 5.219, "c": 3.763}, "sites": [["Ca", "1a", 0, 0, 0], ["Ni", "3g", 0.5, 0, 0.5], ["Ga", "2c", "1/3", "2/3", 0]], "relaxed_in": "r²SCAN", "before_relaxation": {"source": "a calculated one from the Open Quantum Materials Database", "space_group": "P6/mmm", "cell": {"a": 5.264, "c": 3.81}, "sites": [["Ca", "1a", 0, 0, 0], ["Ni", "3g", 0.5, 0, 0.5], ["Ga", "2c", "1/3", "2/3", 0]]}}, "notes_on_the_results": {"notes": ["The relaxed crystal is itself among the listed phases, one from OQMD.", "No lower state came from starting with parallel spins."]}, "run_times": {"relaxation_and_ground_state": ["The learned potential PET-OMat, first guess at the structure, which DFT may not use (6 atoms): 7 s on 4 vCPUs (Intel Xeon).", "r²SCAN single point, 5 runs (6 atoms): from 7 s (490 k-points, light settings) to 11 s (490 k-points, spin-polarised, light settings) on 4 vCPUs (AMD EPYC), summing to 44 s.", "r²SCAN relaxation (6 atoms, 490 k-points, 7 steps): 14 s on 4 vCPUs (AMD EPYC).", "r²SCAN single point with band energies (6 atoms, 704 k-points, bands at 230 k-points): 11 s on 4 vCPUs (AMD EPYC).", "Together these used 5.1 vCPU-minutes."]}}